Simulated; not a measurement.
{"formula": "SrCaH2Cl2", "space_group": "P4mm", "property": "relaxed structure and formation energy", "method": {"name": "r²SCAN", "program": "dft", "known_error": "On oxides and halides in our tests, it missed measured formation enthalpies by 0.07 eV per atom and volumes by 1% on average. Its competing phases and elements may have used any of our builds. Put on one zero, their energies agreed within 0.13 meV per atom in nine of ten, but about one magnetic run in fifty ended in another state."}, "notes": ["A learned potential took the relaxation's first steps, and DFT finished it. No distortion of lower symmetry was looked for, except any that an order of spins or orbitals brings, so the crystal may be unstable against one.", "The hull is built from a list of measured and predicted phases of these elements, in the same method. Most of those were relaxed by a learned potential and then loosely by DFT, which in a few left the potential's cell as it was.", "The formation energy leaves out zero-point energy, which matters with so much hydrogen.", "A label such as Cl1 counts that element's sites, in the structure's order.", "The formation energy is relative to fcc Sr (ferromagnetic in r²SCAN, unlike the real metal; the moments lower that metal by about 8 meV per Sr atom), fcc Ca, H₂ molecules and Cl₂ molecules.", "Our list of phases has no other structure of this formula, so none was compared.", "The gap in r²SCAN is typically 20 to 30% too narrow, by our tests."], "structure": {"cell": {"a": 3.969, "c": 6.899}, "sites": [["Sr", "1a", 0, 0, 0], ["Ca", "1b", 0.5, 0.5, 0.3968], ["H", "2c", 0.5, 0, 0.2094], ["Cl", "1a", 0, 0, 0.5445], ["Cl", "1b", 0.5, 0.5, 0.8414]], "relaxed_in": "r²SCAN", "before_relaxation": {"source": "a calculated one from the Open Quantum Materials Database", "space_group": "P4mm", "cell": {"a": 3.966, "c": 6.869}, "sites": [["Sr", "1a", 0, 0, 0], ["Ca", "1b", 0.5, 0.5, 0.3958], ["H", "2c", 0.5, 0, 0.2096], ["Cl", "1a", 0, 0, 0.5439], ["Cl", "1b", 0.5, 0.5, 0.842]]}}, "values": {"formation_energy_eV_per_atom": -1.772, "energy_above_hull_meV_per_atom": 13, "cohesive_energy_eV_per_atom": 3.63, "band_gap_eV": 4.32, "gap_is_direct": true, "least_direct_gap_eV": 4.32, "density_g_per_cm3": 3.07, "volume_Å3_per_atom": 18.11, "magnetic_order": "none", "dimensions_of_bonding": 3, "is_polar": true, "nearest_neighbours_Å": {"Ca–H": 2.37, "Sr–H": 2.45, "Ca–Cl": 2.99, "Sr–Cl": 3.01}, "neighbours": {"Sr": "4 H at 2.45 Å and 5 Cl (4 at 3.01 and 1 at 3.14 Å) [1 more Cl at 3.76 Å]", "Ca": "4 H at 2.37 Å and 5 Cl (4 at 2.99 and 1 at 3.07 Å)", "H": "2 Ca at 2.37 Å and 2 Sr at 2.45 Å", "Cl1": "4 Ca at 2.99 Å and 1 Sr at 3.14 Å", "Cl2": "4 Sr at 3.01 Å and 1 Ca at 3.07 Å"}, "shortest_distances_of_other_pairs_Å": {"Sr–Ca": 3.92, "Sr–Sr": 3.97, "Ca–Ca": 3.97}, "lowest_mixture_of_other_formulas": [{"formula": "CaHCl", "space_group": "P4/nmm", "share_of_atoms": 0.5, "formation_energy_eV_per_atom": -1.748, "structure_is_from": "the Materials Project"}, {"formula": "SrHCl", "space_group": "P4/nmm", "share_of_atoms": 0.5, "formation_energy_eV_per_atom": -1.821, "structure_is_from": "the Materials Project"}], "energy_above_that_mixture_meV_per_atom": 13}, "notes_on_the_results": {"notes": ["Through its 4 H and 5 Cl, Sr shares faces with 4 Sr, edges with 8 Ca, and corners with 4 Sr. Through its 4 H and 5 Cl, Ca shares faces with 4 Ca, edges with 8 Sr, and corners with 4 Ca.", "No moments survive from a start with parallel spins.", "The band gap is direct, at Z."]}, "run_times": {"relaxation_and_ground_state": ["The learned potential PET-MAD, first guess at the structure, which DFT may not use (6 atoms): 20 s on 4 vCPUs (AMD EPYC).", "r²SCAN single point, 2 runs (6 atoms): 6 s (384 k-points) and 7 s (96 k-points, spin-polarised) on 4 vCPUs (Intel Xeon).", "r²SCAN relaxation (6 atoms, 96 k-points, 5 steps): 10 s on 4 vCPUs (Intel Xeon).", "r²SCAN single point with band energies, 2 runs (6 atoms, 96 k-points): 6 s (bands at 18 k-points) and 9 s (bands at 80 k-points) on 4 vCPUs (Intel Xeon).", "Together these used 3.9 vCPU-minutes."]}}